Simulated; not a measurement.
{"formula": "Hf4In5Ga2", "space_group": "P2/m", "property": "optical response and colour of a metal", "method": {"name": "r²SCAN", "program": "dft", "known_error": "In our tests on 21 metals, its reflectance near 633 nm missed the measured one by 4 percentage points in the median, but by 19 to 28 in copper, TiN and AuAl₂, and in an earlier test by 38 in VN."}, "notes": ["The spectrum is that of independent particles, without local fields or spin–orbit coupling. The free electrons' damping isn't calculated, but taken as 0.1 eV. The transitions between bands are smeared by 0.1 eV, and their lifetimes, which would smooth peaks and dips, are left out.", "A reflectance is a flat surface's at normal incidence, and the colour is that of its mirror reflection in daylight. They and ε are means over polarisations. The film is free-standing and has that mean ε, and the sunlight is AM1.5G. The sphere is far smaller than the wavelength, and a value for a range is a mean over photon energy.", "The lowest plasmon is taken as the first energy at which ε₁ rises through zero with an ε₂ under 2, or under 5 if that zero is sharp. The strongest peak of energy loss can lie far higher. Over 8 eV ε₁ often grazes zero, so the plasmon can be many eV wide, and another zero could have counted. Its energy hasn't been tested against measurement."], "structure": {"cell": {"a": 7.626, "b": 3.132, "c": 9.536, "beta": 94.46}, "sites": [["Hf", "2m", 0.2475, 0, 0.5585], ["Hf", "2m", 0.3201, 0, 0.1293], ["In", "1b", 0, 0.5, 0], ["In", "2n", 0.0538, 0.5, 0.3144], ["In", "2n", 0.326, 0.5, 0.8474], ["Ga", "2n", 0.4367, 0.5, 0.3679]], "relaxed_in": "r²SCAN", "starting_structure": "a calculated one from the Alexandria database"}, "values": {"unscreened_plasma_energy_of_free_electrons_eV": 2.65, "least_unscreened_plasma_energy_over_polarisations_eV": 1.74, "polarisation_of_plasmon_and_onset": "in the direction in which the crystal conducts best", "lowest_plasmon_eV": 14.41, "interband_onset_eV": null, "reflectance_percent": {"450 nm": 54, "550 nm": 54, "633 nm": 54, "650 nm": 55}, "permittivity_at_633_nm": {"ε1": 5.2, "ε2": 25}, "interband_ε2": {"0.5 eV": 34, "0.75 eV": 28, "1 eV": 40, "1.25 eV": 40, "1.5 eV": 32, "2 eV": 24, "3 eV": 20, "5 eV": 11}, "colour_CIELAB": {"L*": 78, "a*": 0, "b*": 0, "C*": 0}, "sunlight_absorbed_by_an_opaque_piece_percent": 43, "daylight_through_a_10_nm_film_percent": 18, "width_of_hyperbolic_range_eV": 0.0, "absorption_of_a_small_sphere_in_water_um2_per_um3": {"400 to 700 nm": 11, "700 to 1350 nm": 3.6}, "mean_interband_ε2_from_800_to_2500_nm": 35}, "ground_state": {"method": "r²SCAN", "program": "dft", "energy_above_hull_meV_per_atom": 90, "magnetic_order": "none"}, "notes_on_the_results": {"notes": ["The free electrons' plasma energy is 2.65 eV (3.5 along b, 2.3 at 23° from a and 1.7 at 18° from c). The plasmon is given for light polarised in the direction in which the crystal conducts best. That polarisation's ε₁ first rises through zero at 0.57 eV, but with an ε₂ of 36 that is too damped to count as a plasmon. The lowest zero that is sharp, or has little loss, is the plasmon at 14.41 eV.", "Up to 8 eV, the mean ε₂ of the transitions between bands has a local peak of 43 at 1.1 eV. For light polarised in the direction in which the crystal conducts best, the ε₂ of the transitions between bands is already over 1 at 0.3 eV, the lowest energy that is looked at, so no onset is given. A clear window, in which it stays under 1 just above the plasmon, is looked for only where the plasmon lies under 5 eV.", "At 633 nm, depending on the polarisation, the reflectance runs from 52 to 56%, a contrast of 4 points.", "The absorption of a small sphere of it in water has no strong, clear peak between 0.5 and 5 eV, but rises to 50 μm² per μm³ by 5 eV. The sphere's plasmon needs ε₁ near −3.5 and a small ε₂.", "From 2.55 eV to 3.49 eV, ε₁ is negative for one polarisation and positive for another, and that is the widest of several such stretches. But to count as hyperbolic it has to be larger in size than ε₂ in both, and no such range is 0.05 eV wide. Within that stretch it comes nearest at 3.07 eV, where ε is −1.9 + 20i nearly perpendicular to the bc plane and 1.8 + 19i at 8° from c."]}, "run_times": {"this_property": ["r²SCAN single point with independent-particle optics (11 atoms, 280 k-points, 140-point k-mesh for the optics, 184 bands, k·p interpolation between the k-points): 30 s on 16 vCPUs (AMD EPYC)."]}}